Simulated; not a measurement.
{"series": "Loss of NMe2 from Ge(NMe2)ₙH₄₋ₙ as a radical, in the gas", "what_changes": "the number of NMe2 ligands, n", "about": "These values are gathered from the members' own records, and the series may have further members that aren't given here. A pair of members is compared in the methods that have both. The methods disagree on it if two put it in opposite orders, each by more than any stated margin, and it's otherwise too close to tell if one is within that margin. Signs are counted likewise. A percentage is null where the mean size is within the margin. Agreement between methods doesn't show that they're right.", "quantities": [{"quantity": "the reaction's enthalpy at 298 K, in kJ/mol", "methods_and_checks": ["Single points, in Gaussian bases, on PBE0-D3(BJ) structures, with shared vibrational and spin–orbit terms. CCSD(T) is in a triple-zeta basis, with MP2's correction to quadruple zeta. A member may never have been made. The check that follows covers only the members that are marked as within it. On 36 measured main-group bond enthalpies (nearly all to H, halogens or alkyls, and none of them to Ga or In), ωB97M-V is off by a mean of 10 kJ/mol (3.1%), and passes the marks that were set beforehand."], "members": [{"member": "GeH3(NMe2)", "ωB97M-V": 292.6, "PBE0-D3(BJ)": 282.4, "r²SCAN-D4": 267.8, "ωB97M(2)": 304.7, "CCSD(T)": 302.7}, {"member": "GeH2(NMe2)2", "ωB97M-V": 290.3, "PBE0-D3(BJ)": 276.0, "r²SCAN-D4": 257.7, "ωB97M(2)": 302.7, "CCSD(T)": 302.7}, {"member": "GeH(NMe2)3", "ωB97M-V": 305.2, "PBE0-D3(BJ)": 287.6, "r²SCAN-D4": 265.7, "ωB97M(2)": 316.3, "CCSD(T)": 317.2}, {"member": "Ge(NMe2)4", "ωB97M-V": 305.3, "PBE0-D3(BJ)": 283.3, "r²SCAN-D4": 257.6, "ωB97M(2)": 313.8, "CCSD(T)": 316.0}], "agreement": {"margin": 4.0, "all methods": {"on_each_member's_sign": {"agree": 4, "disagree": 0}, "on_each_pair's_order": {"agree": 1, "disagree": 1, "too_close_to_tell": 4}}, "PBE0-D3(BJ) against ωB97M-V": {"on_each_member's_sign": {"agree": 4, "disagree": 0}, "on_each_pair's_order": {"agree": 3, "disagree": 0, "too_close_to_tell": 3}, "mean_difference": -16.0, "mean_absolute_difference_as_percent_of_the_mean_size": 5.4, "mean_absolute_difference_in_changes_between_members_as_percent_of_their_mean_size": 67.2}, "r²SCAN-D4 against ωB97M-V": {"on_each_member's_sign": {"agree": 4, "disagree": 0}, "on_each_pair's_order": {"agree": 1, "disagree": 1, "too_close_to_tell": 4}, "mean_difference": -36.2, "mean_absolute_difference_as_percent_of_the_mean_size": 12.1, "mean_absolute_difference_in_changes_between_members_as_percent_of_their_mean_size": 131.2}, "ωB97M(2) against ωB97M-V": {"on_each_member's_sign": {"agree": 4, "disagree": 0}, "on_each_pair's_order": {"agree": 4, "disagree": 0, "too_close_to_tell": 2}, "mean_difference": 11.0, "mean_absolute_difference_as_percent_of_the_mean_size": 3.7, "mean_absolute_difference_in_changes_between_members_as_percent_of_their_mean_size": 22.0}, "CCSD(T) against ωB97M-V": {"on_each_member's_sign": {"agree": 4, "disagree": 0}, "on_each_pair's_order": {"agree": 4, "disagree": 0, "too_close_to_tell": 2}, "mean_difference": 11.3, "mean_absolute_difference_as_percent_of_the_mean_size": 3.8, "mean_absolute_difference_in_changes_between_members_as_percent_of_their_mean_size": 14.2}}}, {"quantity": "the length of the bond that breaks, in Å", "methods_and_checks": ["Relaxed in PBE0-D3(BJ), in the DFT code. On 33 measured gas-phase bond lengths, PBE0-D3(BJ) is off by a mean of 0.009 Å (0.5%), and passes the marks that were set beforehand."], "members": [{"member": "GeH3(NMe2)", "PBE0-D3(BJ)": 1.836}, {"member": "GeH2(NMe2)2", "PBE0-D3(BJ)": 1.826}, {"member": "GeH(NMe2)3", "PBE0-D3(BJ)": 1.831}, {"member": "Ge(NMe2)4", "PBE0-D3(BJ)": 1.831}]}]}